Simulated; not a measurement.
{"formula": "Hf10CuSb5", "space_group": "I422", "property": "electric field gradients and quadrupole couplings", "method": {"name": "r²SCAN", "program": "dft", "known_error": "In our tests on 74 crystals, 83 quadrupole couplings of various elements lay typically 10% from the measured ones, and within 25% four times in five, though small ones can be far off."}, "notes": ["The gradients are for atoms at rest. Vzz is the tensor's principal value of largest size. A coupling is the size of eQVzz/h, for the isotope's tabulated quadrupole moment Q (Stone, IAEA, INDC(NDS)-0833, 2021). A site's number counts its element's sites in the structure's order.", "Spin–orbit coupling is left out, which can move the gradients at and beside Hf and Sb. In our tests it moved some heavy elements' by next to nothing, and Bi's in Bi₂Se₃ by over half."], "structure": {"cell": {"a": 10.97, "c": 5.535}, "sites": [["Hf", "4c", 0, 0.5, 0], ["Hf", "16k", 0.0756, 0.2176, 0.2426], ["Cu", "2a", 0, 0, 0], ["Sb", "2b", 0, 0, 0.5], ["Sb", "8j", 0.1643, 0.6643, 0.25]], "relaxed_in": "r²SCAN", "starting_structure": "a guess, made by putting other elements into another crystal's structure, and relaxing or resizing it with learned potentials"}, "values": {"sites": {"Hf1": {"Vzz_1e21_V_per_m2": 1.62, "asymmetry": 0.12, "isotope": "177Hf", "quadrupole_coupling_size_MHz": 132, "highest_NQR_line_MHz": 28.3}, "Hf2": {"Vzz_1e21_V_per_m2": -12.8, "asymmetry": 0.24, "isotope": "177Hf", "quadrupole_coupling_size_MHz": 1042, "highest_NQR_line_MHz": 222}, "Cu": {"Vzz_1e21_V_per_m2": 3.75, "asymmetry": 0.0, "Vzz_axis": "along c (towards a neighbouring Sb)", "isotope": "63Cu", "quadrupole_coupling_size_MHz": 19.9, "highest_NQR_line_MHz": 9.96}, "Sb1": {"Vzz_1e21_V_per_m2": 5.08, "asymmetry": 0.0, "isotope": "121Sb", "quadrupole_coupling_size_MHz": 66.7, "highest_NQR_line_MHz": 20.0}, "Sb2": {"Vzz_1e21_V_per_m2": 13.8, "asymmetry": 0.7, "isotope": "121Sb", "quadrupole_coupling_size_MHz": 182, "highest_NQR_line_MHz": 50.5}}}, "ground_state": {"method": "r²SCAN", "program": "dft", "energy_above_hull_meV_per_atom": 0, "magnetic_order": "none"}, "notes_on_the_results": {"notes": ["By Löwdin's projections, Cu's d orbitals hold 9.63 electrons, and dxy + dx²−y² − (dxz + dyz)/2 − dz² is −0.03, with z along the axis of Vzz. These counts move charge from anions to cations, so they compare only between sites with like neighbours, and to about 0.03 electron. A positive imbalance makes Vzz more positive, but uneven p orbitals, which aren't counted, often outweigh it.", "At Hf1, Hf2, Sb1 and Sb2, a coarser mesh of k-points may change the gradient by up to a quarter, or by 0.04 × 10²¹ V/m² where it is small."]}, "run_times": {"this_property": ["r²SCAN single point with electric field gradients, 2 runs (16 atoms): 47 s (320 k-points) and 79 s (648 k-points) on 16 vCPUs (Intel Xeon).", "r²SCAN single point (16 atoms, 320 k-points): 48 s on 16 vCPUs (Intel Xeon).", "Together these used 46 vCPU-minutes."]}}